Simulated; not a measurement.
{"formula": "Ti4GaN2", "space_group": "Cmcm", "property": "plasma frequency and Fermi velocity", "method": {"name": "r²SCAN", "program": "The DFT code and BoltzTraP2 26.3.1", "known_error": "In our tests on 28 metals, its plasma frequencies missed the measured ones by 13% in the median and were mostly too high, most of all in the magnets Fe and FeSn, at 1.7 and 2.6 times the measured."}, "notes": ["BoltzTraP2 interpolated the bands from 574 irreducible k-points. The sums over the Fermi surface are at 300 K, without spin–orbit coupling. The plasma frequency is Drude's, unscreened. All electrons are taken to have one mean free path λ, which isn't calculated. Correlations that make electrons heavier are left out."], "values": {"plasma_frequency_eV": 3.05, "rms_fermi_velocity_1e5_m_per_s": 3.14, "resistivity_times_mean_free_path_1e-16_ohm_m2": 17.9, "lowest_plasma_frequency_eV": 1.95, "highest_plasma_frequency_eV": 4.28, "resistivity_times_mean_free_path_along_best_axis_1e-16_ohm_m2": 9.53, "resistivity_times_mean_free_path_along_worst_axis_1e-16_ohm_m2": 35.4}, "structure": {"cell": {"a": 3.114, "b": 10.336, "c": 10.742}, "sites": [["Ti", "4a", 0, 0, 0], ["Ti", "4c", 0, 0.4131, 0.25], ["Ti", "8f", 0, 0.2585, 0.6031], ["Ga", "4c", 0, 0.109, 0.25], ["N", "8f", 0, 0.366, 0.0604]], "relaxed_in": "r²SCAN", "starting_structure": "a calculated one from the Alexandria database"}, "ground_state": {"method": "r²SCAN", "program": "dft", "energy_above_hull_meV_per_atom": 31, "magnetic_order": "none"}, "notes_on_the_results": {"notes": ["The plasma frequency is 4.28 eV along a, 2.39 along c and 1.95 along b, with a root mean square of 3.05.", "The resistivity times λ is 9.53 × 10⁻¹⁶ Ω m² along a, 29.0 along c and 35.4 along b, with a harmonic mean of 17.9."]}, "run_times": {"this_property": ["r²SCAN single point with band energies, 5 runs (14 atoms, 324 k-points): from 10 s (bands at 96 k-points) to 21 s (bands at 574 k-points) on 16 vCPUs (AMD EPYC), summing to 73 s.", "BoltzTraP2, band interpolation and Boltzmann transport, 3 runs (14 atoms, 8 bands): from 3 s (96 irreducible k-points) to 4 s (574 irreducible k-points) on 4 vCPUs (Intel Xeon), summing to 10 s.", "Together these used 20 vCPU-minutes."]}}